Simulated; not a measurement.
{"formula": "LiClO4", "space_group": "Pnma", "property": "relaxed structure and ground state", "method": {"name": "optB88-vdW", "program": "VASP 6.6.1", "in_general": "The crystal is relaxed with density functional theory in VASP, a plane-wave PAW code, using optB88-vdW, a nonlocal van der Waals functional, with spin. DFT starts from a learned potential's guess (PET-MAD or PET-OMat) where that lies near the starting structure, and from the starting structure too where the guess goes far. A few collinear magnetic orders are tried wherever a moment survives, and the relaxation keeps the starting symmetry unless such an order lowers it. All this is at 0 K, for perfectly ordered crystals, without zero-point energy, spin–orbit coupling or a Hubbard U. VASP gives the energies, forces and stresses, and our own optimiser moves the atoms and the cell, with the stress corrected for the finite cutoff."}, "structure": {"cell": {"a": 8.702, "b": 6.756, "c": 4.817}, "sites": [["Li", "4a", 0, 0, 0], ["Cl", "4c", 0.1829, 0.25, 0.4684], ["O", "4c", 0.1333, 0.25, 0.7596], ["O", "4c", 0.3529, 0.25, 0.4523], ["O", "8d", 0.1271, 0.0712, 0.3323]], "relaxed_in": "optB88-vdW", "starting_structure": "a measured one from the Crystallography Open Database", "before_relaxation": {"space_group": "Pnma", "cell": {"a": 8.657, "b": 6.913, "c": 4.832}, "sites": [["Li", "4a", 0, 0, 0], ["Cl", "4c", 0.1826, 0.25, 0.4581], ["O", "4c", 0.129, 0.25, 0.7395], ["O", "4c", 0.3499, 0.25, 0.4533], ["O", "8d", 0.1291, 0.0793, 0.3211]]}}, "values": {"volume_Å3_per_atom": 11.8, "density_g_per_cm3": 2.5, "formation_energy_eV_per_atom": -0.653, "band_gap_eV": 5.77, "least_direct_gap_eV": 5.83, "magnetic_order": "none"}, "measured": ["Measured at an unlisted temperature: a = 8.657 Å, b = 6.913 Å and c = 4.832 Å (Wickleder, Zeitschrift für anorganische und allgemeine Chemie 629, 1466, 2003; COD 1536552). The relaxed volume is 2.1% smaller. In the measured cell, the relaxed fractional coordinates put every atom within 0.11 Å of its measured place."], "notes_on_the_results": {"notes": ["Relaxed LiClO₄: space group Pnma, 24 atoms in the primitive cell, 11.80 Å³ per atom, 2.50 g/cm³", "Neighbours: Li has 6 O (2 at 2.00, 2 at 2.13 and 2 at 2.35 Å) [LiO₆ octahedron, uneven bonds, angles 77 to 103°]. Cl has 4 O (2 at 1.46, 1 at 1.47 and 1 at 1.48 Å). O1 has 1 Cl at 1.47 Å and 2 Li at 2.35 Å. O2 has 1 Cl at 1.48 Å and 2 Li at 2.13 Å. O3 has 1 Cl at 1.46 Å and 1 Li at 2.00 Å. The shortest Li–Li distance is 3.38 Å.", "Formation energy: −0.653 eV per atom, from bcc Li (space group Im-3m), Cl₂ molecules and O₂ molecules.", "Magnetism: no moments survive from a start with parallel spins.", "Band gap (optB88-vdW): 5.77 eV, indirect, from the zone-boundary point k = (0, 0.5, 0) to Γ. The least direct gap is 5.83 eV, at Γ. Here k is in the reciprocal axes of the conventional cell."]}, "run_times": {"this_calculation": ["The learned potential PET-MAD, first guess at the structure, which DFT may not use (24 atoms): 15 s on 4 vCPUs (AMD EPYC).", "VASP, optB88-vdW single point, 2 runs (24 atoms): 53 s (24 k-points, spin-polarised, light settings) and 70 s (72 k-points) on 32 vCPUs (Intel Xeon).", "The learned potential PET-OMat, finite-difference Hessian to precondition DFT's relaxation (24 atoms): 14 s on 4 vCPUs (AMD EPYC).", "VASP, optB88-vdW relaxation (24 atoms, 24 k-points, 3 steps): 1.9 min on 32 vCPUs (Intel Xeon).", "VASP, optB88-vdW single point with band energies (24 atoms, 36 k-points, bands at 85 k-points): 1.9 min on 32 vCPUs (Intel Xeon).", "Together these used 3.2 vCPU-hours."]}}